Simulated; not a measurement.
{"formula": "BaPd2Al2", "space_group": "I4/mmm", "property": "electric field gradients and quadrupole couplings", "method": {"name": "r²SCAN", "program": "our DFT code", "known_error": "In our tests on 74 crystals, 83 quadrupole couplings of various elements lay typically 10% from the measured ones, and within 25% four times in five, though small ones can be far off."}, "notes": ["The gradients are for atoms at rest. Vzz is the tensor's principal value of largest size. A coupling is the size of eQVzz/h, for the isotope's tabulated quadrupole moment Q (Stone, IAEA, INDC(NDS)-0833, 2021).", "The gradient at Pd is what is left of large parts that cancel. In our repeats of gradients over 0.3 × 10²¹ V/m² that passed our other checks, our DFT code's and VASP's sizes differed by over a quarter at 3 of 36 sites of Pd and 12 of 55 of Pt."], "caution": "Some of these results are doubtful; see the notes after them.", "values": {"sites": {"Ba": {"Vzz_1e21_V_per_m2": -1.84, "asymmetry": 0.0, "isotope": "137Ba", "quadrupole_coupling_size_MHz": 10.5, "highest_NQR_line_MHz": 5.24}, "Pd": {"Vzz_1e21_V_per_m2": -0.51, "asymmetry": 0.0, "isotope": "105Pd", "quadrupole_coupling_size_MHz": 8.06, "highest_NQR_line_MHz": 2.42}, "Al": {"Vzz_1e21_V_per_m2": -0.8, "asymmetry": 0.0, "Vzz_axis": "along c", "isotope": "27Al", "quadrupole_coupling_size_MHz": 2.83, "highest_NQR_line_MHz": 0.848}}}, "structure": {"cell": {"a": 4.24, "c": 12.21}, "sites": [["Ba", "2a", 0, 0, 0], ["Pd", "4e", 0, 0, 0.3631], ["Al", "4d", 0, 0.5, 0.25]], "relaxed_in": "r²SCAN", "starting_structure": "a calculated one from the Alexandria database"}, "ground_state": {"method": "r²SCAN", "program": "our DFT code", "energy_above_hull_meV_per_atom": 64, "magnetic_order": "none"}, "notes_on_the_results": {"notes": ["By Löwdin's projections, Al's p orbital along the axis of Vzz holds 0.76 electrons, and the two across it 0.65 each on average. These counts move charge from anions to cations, so they compare only between sites with like neighbours, and to about 0.03 electron. In our tests an imbalance of under 0.2 electron followed the gradient poorly.", "At Ba and Pd, a coarser mesh of k-points may change the gradient by up to a quarter, or by 0.04 × 10²¹ V/m² where it is small."]}, "run_times": {"this_property": ["Our DFT code, r²SCAN single point with electric field gradients (5 atoms, 4,000 k-points): 6 s on 16 vCPUs (AMD EPYC).", "Our DFT code, r²SCAN single point with electric field gradients (5 atoms, 1,728 k-points): 20 s on 4 vCPUs (AMD EPYC).", "Our DFT code, r²SCAN single point (5 atoms, 800 k-points): 8 s on 4 vCPUs (AMD EPYC).", "Together these used 3.5 vCPU-minutes."]}}